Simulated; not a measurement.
{"material": "amorphous C₆₆H₃₄ at 2.547 g/cm³", "family": "covalent amorphous films", "design": {"base": "C", "second": "H", "second_percent": 34, "third": null, "third_percent": 0, "fourth": null, "fourth_percent": 0, "packing": 95}, "nominal_atomic_percent": {"C": 66.0, "H": 34.0}, "method": "One cell of this glass, which learned potentials quenched from the melt and DFT then relaxed. One cell's values scatter about the glass's. Springs hindered gas molecules from forming while it was hot, and where there is Si they also hinder any O from bonding to C or H. The density is an input. So fast a quench leaves far more dangling bonds than a real film has, and the composition may really crystallise or unmix. VASP then calculated the cells in r²SCAN+rVV10 at one k-point, without spin. A cell counts as relaxed if no force is over 0.15 eV/Å. A learned potential proposes how the ions follow a strain or a field, and directions in which it slides are pinned. That can leave one cell's modulus a fifth too high. The moduli are Voigt's averages, an upper bound. Neighbours are counted within 0.4 Å of the sum of their covalent radii but not across four-membered rings, and their means are over the atoms other than hydrogen. The mean bond length averages each kind of bond's median, and leaves out bonds to hydrogen. The formation energy is from the elements' crystals and molecules, whose runs had their own cutoff and k-meshes, with no correction. The electrons' responses are plain r²SCAN's. The spectrum is of independent electrons on a finer mesh, with the empty bands raised by HSE06's shift. The index is at 633 nm, from ε∞ in a finite field, with that spectrum's dispersion. A defect's absorption can pull a cell's index below √ε∞.", "check_against_measurements": {"summary": "Against measurements on deposited films, at their measured densities, this method's mean error, and its root-mean-square error in a change, were: Young's modulus 15% high and 31% (9 cases, and 4 with no value); index 31% high and 76% (10 cases, and 7 with no value); dielectric constant κ 4% low and 23% (13 cases, and 1 with no value). Over amorphous materials of all sorts, they were 1% high and 2% for 50 bond lengths, and 1% high and 13% for 53 coordination numbers. The index did no better than predicting no change. No formation energy or thermal conductivity was compared.", "properties": {"Young's modulus": {"bar": "missed, with an error in a change of 31%, against a bar of 22% and 143% for predicting no change", "least_change_taken_as_resolved": "37%"}, "dielectric constant κ": {"bar": "missed, with an error in a change of 23%, against a bar of 15% and 40% for predicting no change", "least_change_taken_as_resolved": "27%"}, "mean bond length": {"bar": "missed, with an error in a change of 2.7% among films, against a bar of 2% and 22% for predicting no change", "least_change_taken_as_resolved": "4%"}, "mean coordination number": {"bar": "missed, with an error in a change of 13% (15% among films), against a bar of 10% and 69% for predicting no change", "least_change_taken_as_resolved": "17%"}}, "failed": {"refractive index": "an error in a change of 76%, against a bar of 3.5% and 18% for predicting no change"}}, "atoms_in_the_cell": {"C": 85, "H": 44}, "density_g_per_cm3": 2.547, "youngs_modulus_gpa": 424.309, "mean_coordination": 3.671, "mean_bond_length_angstrom": 1.494, "formation_energy_ev_per_atom": 0.313, "pressure_gpa": 22.774, "bulk_modulus_gpa": 272.717, "shear_modulus_gpa": 170.997, "failures": [], "structure_from_the_learned_potential": {"cubic_cell_side_angstrom": 8.856, "positions_angstrom": {"C": [[8.282, 6.069, 6.168], [4.66, 4.769, 5.881], [7.163, 5.824, 2.087], [2.855, 6.639, 2.72], [5.036, 7.037, 1.919], [4.994, 6.842, 7.957], [8.842, 0.958, 6.422], [0.922, 1.946, 2.369], [0.05, 3.663, 5.759], [7.511, 2.957, 2.976], [7.202, 3.322, 1.562], [3.129, 1.425, 8.162], [0.257, 2.977, 3.331], [0.595, 0.321, 4.133], [3.214, 0.477, 2.266], [6.511, 0.44, 0.056], [8.253, 3.304, 0.716], [5.764, 6.227, 4.408], [5.03, 5.348, 3.423], [5.503, 8.153, 2.49], [1.921, 8.422, 4.237], [7.768, 7.018, 2.601], [5.691, 3.488, 1.328], [5.499, 0.474, 5.201], [3.088, 4.078, 1.05], [4.843, 3.029, 2.551], [4.408, 3.596, 4.938], [5.621, 1.049, 8.146], [2.94, 3.789, 7.08], [1.682, 8.346, 7.919], [2.622, 4.203, 3.428], [8.376, 7.489, 5.575], [5.371, 4.887, 0.996], [4.6, 0.438, 2.918], [5.717, 5.759, 2.116], [4.303, 0.51, 8.038], [3.472, 5.57, 3.693], [5.781, 5.676, 5.755], [0.363, 5.34, 4.009], [3.271, 3.265, 2.349], [2.8, 7.581, 7.818], [4.284, 4.444, 7.298], [3.965, 5.269, 0.738], [2.969, 2.298, 6.907], [8.816, 3.305, 7.138], [6.957, 8.206, 2.667], [0.623, 2.469, 0.965], [5.247, 3.893, 3.719], [0.555, 6.124, 0.884], [1.031, 8.294, 2.014], [4.092, 8.032, 7.925], [2.462, 4.669, 5.891], [3.707, 6.611, 1.49], [0.143, 6.693, 3.493], [0.095, 5.393, 8.573], [3.108, 8.787, 4.99], [0.24, 2.656, 4.791], [0.379, 7.684, 7.753], [4.295, 0.241, 4.418], [0.411, 6.172, 7.323], [0.26, 7.02, 2.009], [7.617, 0.522, 2.703], [6.809, 1.653, 2.85], [6.694, 3.656, 4.049], [8.553, 4.081, 8.362], [3.523, 5.605, 5.289], [1.73, 5.862, 6.614], [0.278, 0.586, 2.703], [1.022, 4.323, 3.154], [2.821, 3.641, 4.759], [2.332, 8.138, 2.829], [5.901, 6.734, 6.808], [0.535, 7.739, 4.489], [6.93, 5.689, 6.655], [0.078, 1.929, 7.409], [0.579, 1.434, 8.73], [2.678, 6.174, 7.751], [6.118, 2.189, 7.347], [4.021, 5.656, 8.097], [1.83, 0.767, 8.344], [0.22, 1.32, 5.121], [5.421, 1.673, 2.782], [2.496, 1.858, 2.594], [8.434, 8.43, 6.73], [8.799, 5.016, 5.253]], "H": [[8.809, 0.624, 0.212], [1.32, 8.563, 1.028], [7.397, 5.812, 1.031], [7.413, 0.968, 0.242], [3.244, 7.313, 0.819], [6.616, 2.94, 7.937], [3.289, 3.424, 0.236], [6.327, 8.383, 0.563], [2.05, 1.97, 6.448], [4.714, 2.629, 5.272], [2.073, 4.422, 0.974], [5.009, 3.844, 7.802], [5.877, 1.473, 5.068], [5.339, 0.28, 6.236], [2.372, 2.686, 4.925], [1.961, 6.135, 2.428], [3.57, 6.622, 5.641], [6.877, 1.814, 6.677], [6.318, 8.737, 4.819], [3.359, 2.028, 0.172], [6.764, 3.045, 4.943], [3.336, 0.309, 1.207], [7.478, 7.688, 5.008], [5.377, 2.635, 6.735], [7.434, 8.531, 7.153], [6.184, 7.665, 6.389], [7.668, 4.979, 2.494], [6.918, 4.884, 7.364], [1.76, 6.66, 5.888], [3.73, 1.954, 6.239], [1.431, 6.637, 0.549], [3.066, 8.785, 6.057], [6.005, 5.148, 0.155], [5.239, 7.169, 4.432], [0.869, 4.654, 2.126], [2.224, 3.98, 7.861], [6.757, 6.42, 4.078], [8.663, 7.713, 8.675], [5.419, 2.818, 0.526], [2.572, 1.805, 3.669], [7.137, 4.585, 4.318], [1.444, 3.092, 0.688], [5.613, 6.918, 8.847], [2.116, 5.77, 8.568]]}}, "structure_relaxed_by_dft": {"cubic_cell_side_angstrom": 8.856, "positions_angstrom": {"C": [[8.285, 6.06, 6.154], [4.662, 4.772, 5.891], [7.173, 5.806, 2.092], [2.856, 6.641, 2.72], [5.043, 7.037, 1.912], [5.006, 6.85, 7.984], [8.827, 0.944, 6.417], [0.929, 1.935, 2.372], [0.057, 3.65, 5.757], [7.515, 2.951, 2.974], [7.206, 3.321, 1.56], [3.111, 1.433, 8.161], [0.266, 2.97, 3.325], [0.599, 0.305, 4.131], [3.226, 0.468, 2.267], [6.498, 0.475, 0.042], [8.255, 3.288, 0.711], [5.759, 6.234, 4.417], [5.029, 5.354, 3.43], [5.51, 8.144, 2.488], [1.931, 8.419, 4.24], [7.784, 7.006, 2.592], [5.695, 3.49, 1.333], [5.511, 0.486, 5.223], [3.091, 4.078, 1.056], [4.85, 3.032, 2.558], [4.415, 3.598, 4.943], [5.617, 1.084, 8.124], [2.94, 3.803, 7.089], [1.662, 8.346, 7.884], [2.626, 4.2, 3.427], [8.368, 7.479, 5.561], [5.376, 4.885, 0.993], [4.61, 0.431, 2.926], [5.719, 5.757, 2.116], [4.294, 0.523, 8.048], [3.476, 5.569, 3.696], [5.782, 5.684, 5.771], [0.368, 5.326, 4.002], [3.28, 3.258, 2.351], [2.794, 7.599, 7.821], [4.281, 4.452, 7.31], [3.965, 5.27, 0.741], [2.966, 2.305, 6.898], [8.82, 3.292, 7.145], [6.974, 8.193, 2.666], [0.63, 2.457, 0.969], [5.252, 3.896, 3.725], [0.575, 6.156, 0.836], [1.04, 8.29, 2.016], [4.102, 8.048, 7.945], [2.461, 4.674, 5.899], [3.701, 6.604, 1.493], [0.152, 6.681, 3.481], [0.108, 5.388, 8.57], [3.129, 8.775, 4.991], [0.258, 2.646, 4.793], [0.362, 7.68, 7.729], [4.314, 0.24, 4.419], [0.411, 6.165, 7.312], [0.297, 7.004, 2.032], [7.626, 0.509, 2.698], [6.813, 1.643, 2.867], [6.692, 3.643, 4.063], [8.535, 4.066, 8.353], [3.527, 5.606, 5.301], [1.738, 5.881, 6.612], [0.288, 0.583, 2.706], [1.026, 4.31, 3.142], [2.816, 3.647, 4.764], [2.344, 8.137, 2.829], [5.907, 6.729, 6.826], [0.539, 7.723, 4.477], [6.942, 5.68, 6.652], [0.058, 1.91, 7.423], [0.542, 1.412, 8.749], [2.681, 6.19, 7.752], [6.114, 2.22, 7.319], [4.019, 5.664, 8.107], [1.8, 0.779, 8.305], [0.216, 1.301, 5.121], [5.434, 1.671, 2.784], [2.505, 1.85, 2.589], [8.413, 8.42, 6.712], [8.81, 5.007, 5.239]], "H": [[8.801, 0.596, 0.263], [1.315, 8.554, 1.02], [7.403, 5.763, 1.033], [7.41, 0.986, 0.204], [3.231, 7.305, 0.828], [6.601, 2.969, 7.929], [3.284, 3.431, 0.234], [6.285, 8.443, 0.586], [2.046, 1.994, 6.434], [4.714, 2.62, 5.257], [2.075, 4.429, 0.972], [5.004, 3.858, 7.825], [5.877, 1.489, 5.096], [5.341, 0.279, 6.255], [2.377, 2.685, 4.915], [1.956, 6.136, 2.446], [3.573, 6.63, 5.647], [6.871, 1.842, 6.65], [6.336, 8.746, 4.851], [3.308, 2.023, 0.192], [6.757, 3.005, 4.939], [3.346, 0.294, 1.206], [7.471, 7.68, 4.989], [5.37, 2.668, 6.711], [7.41, 8.531, 7.128], [6.183, 7.664, 6.402], [7.658, 4.973, 2.55], [6.94, 4.874, 7.368], [1.765, 6.676, 5.881], [3.73, 1.957, 6.233], [1.3, 6.813, 0.423], [3.097, 8.758, 6.059], [6.004, 5.144, 0.146], [5.246, 7.18, 4.439], [0.881, 4.624, 2.109], [2.222, 3.985, 7.872], [6.762, 6.396, 4.092], [8.65, 7.733, 8.659], [5.425, 2.81, 0.532], [2.587, 1.79, 3.665], [7.139, 4.564, 4.352], [1.465, 3.057, 0.674], [5.623, 6.928, 0.022], [2.122, 5.817, 8.594]]}}, "run_times": ["melt and quenches on learned NEPs in LAMMPS, and an anneal on PET-MAD-S 1.6, 6 runs (129 to 130 atoms): 7,716 to 8,298 s each on 4 vCPUs (AMD EPYC).", "r²SCAN+rVV10 relaxation in VASP, 6 runs (129 to 130 atoms): 382 to 1,100 s each on 16 vCPUs (AMD EPYC).", "a step, with no result, 4 runs: 64 to 3,761 s each on 16 vCPUs (AMD EPYC).", "r²SCAN+rVV10 elastic constants in VASP, 6 runs (129 to 130 atoms): 673 to 1,061 s each on 16 vCPUs (AMD EPYC).", "HSE06 levels in VASP, 4 runs (129 to 130 atoms): 75 to 560 s each on 16 vCPUs (AMD EPYC).", "r²SCAN optical spectrum in VASP, 4 runs (129 to 130 atoms): 302 to 661 s each on 16 vCPUs (AMD EPYC, Intel Xeon)."]}